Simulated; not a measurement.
{"formula": "WMoTe4", "space_group": "P-6m2", "property": "refractive index and optical absorption", "method": {"name": "r²SCAN+rVV10 by independent particles, moved to HSE06's gap, without excitons, local fields, phonons or spin–orbit coupling", "program": "dft", "known_error": "In our tests on 54 crystals with direct gaps over 1.2 eV, it missed the refractive index measured below the gap by 3% on average, while Abbe numbers were about a quarter too high, and absorption near the edge was often only half the measured."}, "notes": ["Local fields would lower the index and the absorption most for light polarised perpendicular to its layers. In our tests on four layered semiconductors, that index less the one within the layers was 0.2 to 0.6 too high, so a large birefringence may be half the real one, and a small one many times too small or of the wrong sign. If p, d or f levels of W and Te form a band edge, spin–orbit coupling mixes them, which can brighten a weak or forbidden transition, though not one that parity forbids, and can shrink the spread between polarisations.", "The onsets share the error of HSE06's gap. In our tests on 150 semiconductors to which it gave 1 to 4 eV, HSE06 missed the measured gap by 0.3 eV on average, and was up to about 1 eV too narrow in ionic ones.", "The remaining notes are on the crystal's structure and ground state.", "Without spin–orbit coupling, a narrow gap in r²SCAN+rVV10 of a compound of Sb, Te, Hg or Tl can be too wide as well as too narrow.", "With spin–orbit coupling a gap in r²SCAN+rVV10 is usually too narrow, so it needn't be nearer the real one than the gap without."], "caution": "Some of these results are doubtful; see the notes after them.", "values": {"refractive_index_at_long_wavelengths": 3.83, "electronic_permittivity": 14.7, "refractive_index_at_589_nm": 4.67, "refractive_index_at_589_nm_by_polarisation": {"across c": 5.04, "along c": 3.94}, "birefringence_at_long_wavelengths": 0.764, "birefringence_at_589_nm": 1.102, "abbe_number": null, "onset_of_direct_absorption_at_1_per_μm_eV": 1.4, "onset_above_band_gap_eV": 0.21, "onset_of_direct_absorption_at_10_per_μm_eV": 1.55, "direct_absorption_at_589_nm_per_μm": 28, "efficiency_of_an_ideal_solar_cell_0.5_μm_thick_by_direct_absorption_percent": 28.1}, "structure": {"cell": {"a": 3.54, "c": 14.195}, "sites": [["W", "1a", 0, 0, 0], ["Mo", "1d", "1/3", "2/3", 0.5], ["Te", "2g", 0, 0, 0.3736], ["Te", "2h", "1/3", "2/3", 0.1267]], "relaxed_in": "r²SCAN+rVV10", "starting_structure": "a calculated one from the Alexandria database"}, "ground_state": {"method": "r²SCAN+rVV10", "program": "dft", "energy_above_hull_meV_per_atom": 15, "magnetic_order": "none"}, "notes_on_the_results": {"notes": ["Every transition is moved up by 0.30 eV, which makes the least direct gap 1.28 eV, as in HSE06. The band gap in HSE06 is 1.20 eV, and without phonons nothing is absorbed between the two.", "The transition across r²SCAN+rVV10's least direct gap, at K, is weak: its Kane energy 2|p|²/m is 0.31 eV, as a mean over polarisations (0.47 across c and 0.00 along c). The first transition at that point whose mean Kane energy is 1 eV or more lies 0.16 eV higher.", "Some polarisation reaches 1 per μm at 1.33 eV, and at 1.79 eV all of them do, a spread of 0.46 eV. By axis, it is first reached at 1.33 eV across c and 1.79 eV along c.", "Up to 8 eV, the mean ε₂, smoothed by 0.1 eV, has peaks of 16 at 3.3 eV and 18 at 4.5 eV.", "Light of 589 nm lies above the direct gap, so the index there is the real part of a complex one, which we haven't tested and which can change fast with the wavelength. The mean index doesn't rise from 656 nm to 486, where it is 4.68 and 4.34, so it has no Abbe number.", "Sunlight (AM1.5G) offers 40.2 mA/cm² above the band gap of 1.20 eV, of which a film 500 nm thick on a mirror, with no reflection at its front, absorbs 34.1 by direct transitions. With only the radiative loss of a perfect absorber with that gap, a film's efficiency would be 28.1%.", "Spin–orbit coupling, which is left out, narrows the least direct gap by 0.36 eV, and may move the onsets by as much. A solar cell's efficiency could be far from this one.", "The remaining notes are on the crystal's structure and ground state.", "Another structure of this formula, one from Alexandria in space group Cm, lies 7 meV per atom below the crystal."]}, "run_times": {"this_property": ["HSE06 single point with band energies (6 atoms, 128 k-points, bands at 4 k-points): 21 s on 16 vCPUs (AMD EPYC).", "HSE06 single point (6 atoms, 128 k-points): 14 s on 16 vCPUs (AMD EPYC).", "r²SCAN+rVV10 single point with independent-particle optics (6 atoms, 300 k-points, 85 bands, k·p interpolation between the k-points): 63 s on 4 vCPUs (Intel Xeon).", "r²SCAN+rVV10 single point with independent-particle optics (6 atoms, 300 k-points, 1 k-point for the optics, 20 empty bands): 27 s on 4 vCPUs (Intel Xeon).", "Together these used 15 vCPU-minutes."]}}